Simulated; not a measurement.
{"formula": "SrAg2Al3", "space_group": "P6/mmm", "property": "surface energy and work function", "of": {"face": "(1 0 -1 0)", "terminations": ["Ag, with 2 Al at 0.81 Å beneath it as cut", "SrAl, with Ag at 1.62 Å beneath it as cut"]}, "method": {"name": "r²SCAN on a slab", "program": "dft", "known_error": "In our r²SCAN tests, work functions were 0.2 eV too low on average and up to 0.7 (37 faces of 16 crystals), and five elements' mean surface energies within 21% of measurement; compounds' are untested."}, "notes": ["The surface stress is rough: in our test on one face of a metal, it went from 0.8 to 1.9 N/m with the mesh and the thickness.", "The slab's two sides differ, so its energy and stress are their means, and any pair of numbers is in the order of the terminations.", "The slab is bare and stoichiometric. A learned potential (PET-OMat) chose its cut and starting positions, from which r²SCAN relaxed it, with its middle held. A reconstruction may have been missed, and no other thickness was tried."], "structure": {"cell": {"a": 5.63, "c": 4.41}, "sites": [["Sr", "1a", 0, 0, 0], ["Ag", "2c", "1/3", "2/3", 0], ["Al", "3g", 0.5, 0, 0.5]], "relaxed_in": "r²SCAN", "starting_structure": "a calculated one from the Alexandria database", "slab": {"atoms": 18, "thickness_A": 14.6, "surface_cell": {"a": 4.41, "b": 5.63, "gamma": 90.0}}}, "values": {"mean_surface_energy_J_per_m2": 0.93, "work_function_eV": [4.29, 3.06], "mean_tensile_surface_stress_averaged_over_directions_N_per_m": 0.8, "outer_atoms_move_out_from_slab_middle_A": [{"Ag": -0.2}, {"Al": -0.09, "Sr": 0.03}]}, "ground_state": {"method": "r²SCAN", "program": "dft", "energy_above_hull_meV_per_atom": 0, "magnetic_order": "none"}, "notes_on_the_results": {"notes": ["The cut breaks 16.1 Sr–Al (3.58 Å), 12.1 Sr–Ag (3.25 Å), 8.1 Ag–Al (2.74 Å), 8.1 Al–Al (2.81 Å) and 4.0 Ag–Ag (3.25 Å) bonds per nm², for the two new faces together."]}, "run_times": {"this_property": ["The learned potential PET-OMat, first guess at the structure, which DFT may not use (6 atoms): 9 s on 4 vCPUs (AMD EPYC).", "The learned potential PET-OMat, screening and relaxations of candidate slabs, 3 runs (at most 112 atoms): from 27 s (1 face) to 2.2 min (12 faces) on 16 vCPUs, summing to 3.2 min.", "r²SCAN relaxation in a fixed cell, 5 runs (cell with vacuum): from 16 s (18 atoms, 63 k-points, 4 steps) to 6.2 min (60 atoms, 24 k-points, 4 steps) on 16 vCPUs, summing to 13 min.", "r²SCAN single point, 6 runs: from 22 s (24 atoms, 100 k-points, cell with vacuum) to 5.5 min (60 atoms, 48 k-points, cell with vacuum) on 16 vCPUs, summing to 11 min.", "r²SCAN single point, 3 runs (6 atoms): from 14 s (1,500 k-points) to 72 s (1,820 k-points) on 4 vCPUs (Intel Xeon), summing to 2.0 min.", "Together these used 7.5 vCPU-hours.", "These runs were for 5 cuts of its faces together."]}}